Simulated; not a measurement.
{"step": "HiPr-amd* → iPr-amd* + H*", "abbreviations": {"HiPr-amd": "N,N'-diisopropylacetamidine, C8H18N2", "iPr-amd": "N,N'-diisopropylacetamidinate, C8H17N2"}, "face": "NiAl(110)", "about": "Part of a network of reactions for the thermal atomic layer deposition of NiAl on itself. The slab was cut from the crystal at rev-vdW-DF2's lattice (a = 2.881 Å), and is 6.2 Å thick, with its lowest 50% of atoms held and Al and Ni outermost. In rev-vdW-DF2 it had the lowest surface energy of 8 endings of 5 low-index faces that aren't polar, each in its smallest cell, at chemical potentials midway between those of the film's equilibria with its two neighbouring solids. In rev-vdW-DF2's tests of this slab with Cl, CO and an adatom, a finer k-mesh than the energies' moved an energy of adsorption by up to 0.02 eV (1.2%), a wider cell (where the site was the same) by 0.01 eV (1.1%), and more held layers by 0.04 eV (2.9%), where the percentages are of those energies' mean size.", "method": "Plane-wave PAW DFT in our DFT code. rev-vdW-DF2 made the structures and vibrations, from starts that learned potentials proposed, and r²SCAN+rVV10, optB88-vdW and RPBE are single points on those structures. optB88-vdW is close kin to rev-vdW-DF2, so their agreement shows little, and RPBE has no dispersion, so it binds large fragments too weakly. A star marks what is adsorbed. Each fragment is alone in its cell on a clean face, where a film that grows is crowded and rough. Energies are electronic, with no zero-point energy unless they say so. The slab is Al56Ni56, with its lowest 56 atoms held, in a cell of 1.64 nm² by 25 Å, with a dipole correction. Its k-mesh is 2×2 shifted for structures and 3×3 for energies, which are extrapolated from a Gaussian smearing of 0.2 eV. Each energy had a search for lower electronic states. rev-vdW-DF2's also tested for a magnet, and the other methods have spin only where it found one. Wavenumbers are with the slab held still, so by the reduced mass the stretch of a bond to one of its atoms is too low, by up to about half where that atom is much the lighter. Reactants and products are each at their lowest found, and apart, from runs that aren't among those timed here. Free molecules and solids were relaxed in rev-vdW-DF2 too, in cells and meshes of their own, and each method has one cutoff for them and the slab. Atoms count as bonded within 1.22 times the sum of their covalent radii plus 0.1 Å, and hollows of different stacking aren't told apart.", "search": "The learned potential PET-MAD began 18 scans and 40 guesses with the bonds half made, and refined the lowest, which it also tried at 24 other places. Another learned potential climbed from 32 copies of the lowest tops. DFT tried 2 of the lowest paths, and a lower one may exist. Moves between sites and conformers are taken to be faster than the step. One calculator jumped between all these structures, which is the likely cause of any warning on its trajectory's energy.", "known_errors": ["Against 15 barriers of small molecules on Ru, Rh, Ir and NiAl, derived from measurements (three are those of functionals that match molecular beams, one of them RPBE), the mean absolute error was 0.41 eV (46% of the mean size) in rev-vdW-DF2, 0.50 (55%) in r²SCAN+rVV10, 0.35 (39%) in optB88-vdW and 0.16 (18%) in RPBE. On average rev-vdW-DF2 put the 7 from the gas 0.56 eV (77%) too low, the 5 splittings on the surface 0.29 eV (31%) too low and the 3 recombinations 0.28 eV (22%) too high. In rev-vdW-DF2, 29 differences between them of over 0.2 eV (0.87 on average) were 58% off, and 86% had the right sign. So rev-vdW-DF2 missed our pass mark (0.2 eV and 25%, with differences under 50% off and 85% right in sign). RPBE met it. Trends between faces are barely tested. No measured case had a halogen, a precursor or a large ligand, or was on Mo or a silicide.", "A random 162 steps were searched again on PET-MAD alone, about three times as hard and from another seed. In rev-vdW-DF2 its top was over 0.1 eV lower (about 14% of a typical barrier) in 24, and that much higher in 11. Only 10 of the lower ones were converged saddles that lead to the products, and those were at most 0.5 eV lower.", "As a test of the program alone, VASP made r²SCAN+rVV10 single points on the same structures for 1099 steps of smaller fragments without spin. Its barriers differed from our DFT code's by a mean 0.004 eV (0.6% of their mean size), and by at most 0.03."], "outcome": "The top is a saddle that was converged on DFT's forces, with a negative curvature along its mode. DFT relaxations from its two sides gave the structures before and after it. Those could stop at 0.05 eV/Å, so either may be a shelf and no true minimum.", "top_above_the_reactants_eV": {"rev-vdW-DF2": 0.6, "r²SCAN+rVV10": 0.56, "optB88-vdW": 0.67, "RPBE": 1.07, "range": "0.51 eV, 70% of their mean size (0.11 eV without RPBE)"}, "top_above_the_free_molecule_eV": {"rev-vdW-DF2": -0.8, "r²SCAN+rVV10": -0.91, "optB88-vdW": -0.89, "RPBE": 1.03, "range": "1.94 eV, 214% of their mean size (0.11 eV without RPBE)", "signs": "differ, but only by RPBE's"}, "reaction_energy_eV": {"rev-vdW-DF2": -0.2, "r²SCAN+rVV10": -0.35, "optB88-vdW": -0.17, "RPBE": 0.3, "range": "0.65 eV, 255% of their mean size (0.18 eV without RPBE)", "signs": "differ, but only by RPBE's"}, "rates": {"about": "By transition-state theory, at kT/h over the highest in free energy of the top and the two sides, with no tunnelling, diffusion or count of equivalent paths. Where two fragments meet, a constant is per site, and is to be multiplied by both coverages. The adsorbate's atoms vibrate harmonically on a rigid slab, with imaginary modes and those under 50 cm⁻¹ raised to that, which understates the entropy of what is loosely bound.", "°C": [200, 300, 400], "forward": {"rev-vdW-DF2_zero_point_change_to_the_top_eV": -0.2, "rev-vdW-DF2_prefactor_over_the_top_at_300_°C_per_s": "1.1e+12", "log10_rate_constant_per_s": {"rev-vdW-DF2": [7.7, 8.5, 9.1], "r²SCAN+rVV10": [8.2, 8.9, 9.4], "optB88-vdW": [7.0, 7.9, 8.6], "RPBE": [2.7, 4.4, 5.6], "range": [5.5, 4.5, 3.8], "range_without_RPBE": [1.2, 1.0, 0.8]}}, "backward": {"rev-vdW-DF2_zero_point_change_to_the_top_eV": -0.03, "rev-vdW-DF2_prefactor_over_the_top_at_300_°C_per_s": "5.9e+12", "log10_rate_constant_per_s": {"rev-vdW-DF2": [4.5, 6.0, 7.0], "r²SCAN+rVV10": [3.4, 5.1, 6.2], "optB88-vdW": [4.1, 5.7, 6.8], "RPBE": [4.8, 6.2, 7.2], "range": [1.4, 1.1, 1.0], "range_without_RPBE": [1.1, 0.9, 0.8]}}, "from_the_gas": {"about": "Of an ideal gas that is trapped at every collision, and then either leaves or takes this step, on 15 sites a nm².", "collisions_per_site_and_s_at_10_Pa": [6800.0, 6200.0, 5700.0], "log10_chance_per_collision": {"rev-vdW-DF2": [0.0, 0.0, -0.2], "r²SCAN+rVV10": [0.0, 0.0, 0.0], "optB88-vdW": [0.0, 0.0, 0.0], "RPBE": [-16.3, -14.6, -13.3], "range": [16.3, 14.6, 13.3], "range_without_RPBE": [0.0, 0.0, 0.2]}}}, "in_rev-vdW-DF2": {"apart": {"HiPr-amd*": "N to 1 Al", "iPr-amd*": "N to 1 Al (×2)", "H*": "H to 1 Al and 2 Ni"}, "along_the_path": {"before": {"eV_against_the_top_on_the_structures_mesh": -0.54, "parting_N17–H18_Å": 1.04, "bonded": "N to 1 Al"}, "top": {"eV_against_the_top_on_the_structures_mesh": 0.0, "parting_N17–H18_Å": 1.4, "bonded": "N to 1 Al (×2); H to 1 Ni"}, "after": {"eV_against_the_top_on_the_structures_mesh": -0.87, "parting_N17–H18_Å": 3.26, "bonded": "N to 1 Al (×2); H to 2 Ni"}}, "at_the_top": {"bonds_to_the_slab_Å": {"N6–Al(s)": [2.02], "N17–Al(s)": [2.14], "H18–Ni(s)": [1.66]}, "own_bonds_Å": {"C1–C5": 1.5, "C5–N6": 1.32, "N6–C7": 1.49, "C7–C9": 1.53, "C7–C13": 1.53, "C5–N17": 1.37, "N17–C19": 1.48, "C19–C21": 1.53, "C19–C25": 1.53}, "bader_charge_e": -0.66, "bader_charges_e": {"C1": 0.02, "C5": 0.99, "N6": -1.33, "C7": 0.3, "C9": 0.02, "C13": 0.02, "N17": -1.21, "C19": 0.31, "C21": 0.02, "C25": 0.02}, "work_function_eV": {"clean": 4.87, "with_it": 3.83}, "d_band_centre_of_the_bonded_atoms_when_clean_eV": -1.54, "largest_move_of_a_slab_atom_Å": 0.21, "wavenumbers_cm-1": "888i 46 60 70 71 113 132 141 145 158 183 198 203 216 221 247 274 308 314 379 408 412 432 492 570 582 684 752 784 841 896 900 903 907 933 935 967 996 1012 1047 1113 1121 1123 1129 1154 1181 1282 1285 1302 1344 1347 1349 1357 1369 1372 1397 1415 1428 1428 1432 1436 1442 1444 1452 1452 1462 1513 2627 2685 2931 2932 2938 2940 2956 2997 2997 2999 3005 3005 3009 3016 3024 3067 3109", "structure_Å": "C1 0.00 0.00 4.30; H2 -0.75 -0.59 4.83; H3 0.98 -0.50 4.42; H4 0.07 0.98 4.78; C5 -0.31 0.13 2.84; N6 -0.97 -0.78 2.15; C7 -1.46 -2.04 2.76; H8 -1.74 -2.65 1.87; C9 -0.41 -2.89 3.48; H10 -0.26 -2.62 4.53; H11 0.55 -2.85 2.96; H12 -0.75 -3.94 3.47; C13 -2.76 -1.85 3.55; H14 -3.50 -1.30 2.94; H15 -3.19 -2.84 3.79; H16 -2.62 -1.30 4.49; N17 0.17 1.21 2.14; H18 -0.84 1.58 1.24; C19 0.63 2.47 2.77; H20 0.79 3.13 1.87; C21 -0.45 3.20 3.58; H22 -0.13 4.24 3.75; H23 -1.40 3.22 3.02; H24 -0.65 2.75 4.56; C25 1.99 2.38 3.45; H26 2.70 1.80 2.84; H27 1.94 1.91 4.45; H28 2.40 3.39 3.58; Al(s) -1.46 -0.62 0.20; Al(s) 0.91 1.03 0.13; Ni(s) -1.54 1.91 -0.23"}}, "notes": ["Whatever has over nine atoms other than H is in a wider cell than the rest. Each energy is taken against its own cell's clean slab.", "No barrier was sought between the gas and its adsorbed state."], "run_times": ["a search for a fragment's poses with the learned potential PET-MAD (140 atoms): 925 s on 16 vCPUs (AMD EPYC).", "a search for a step's saddles with the learned potential PET-MAD (140 atoms): 1,280 s on 16 vCPUs (AMD EPYC).", "rev-vdW-DF2 search for a saddle and its ends in our DFT code, with the learned potential PET-MAD choosing the steps (140 atoms): 1,541 s on 16 vCPUs (AMD EPYC).", "rev-vdW-DF2 relaxation of a slab in our DFT code (112 atoms): 39 s on 16 vCPUs (AMD EPYC).", "rev-vdW-DF2 single point on a slab in our DFT code, with a search for lower electronic states, 3 runs (112 to 140 atoms): 30 to 575 s each on 16 vCPUs (AMD EPYC).", "r²SCAN+rVV10 single point on a slab in our DFT code, with a search for lower electronic states, 2 runs (112 to 140 atoms): 181 to 387 s each on 16 vCPUs (AMD EPYC).", "optB88-vdW single point on a slab in our DFT code, with a search for lower electronic states, 2 runs (112 to 140 atoms): 49 to 129 s each on 16 vCPUs (AMD EPYC).", "RPBE single point on a slab in our DFT code, with a search for lower electronic states, 2 runs (112 to 140 atoms): 39 to 81 s each on 16 vCPUs (AMD EPYC).", "searches for saddles and their ends with a learned potential, and not DFT (140 atoms): 9 s on one shared H100.", "rev-vdW-DF2 force constants of an adsorbate by finite differences in our DFT code, 5 runs (140 atoms): 1,141 to 1,453 s each on 16 vCPUs (AMD EPYC)."]}